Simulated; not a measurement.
{"material": "amorphous Si₂₀As₁₃Se₆₇", "family": "selector and phase-change alloys", "design": {"base": "Se", "second": "Si", "second_percent": 20, "third": "As", "third_percent": 13, "fourth": null, "fourth_percent": 0}, "nominal_atomic_percent": {"As": 13.0, "Se": 67.0, "Si": 20.0}, "method": "One cell of this glass, which learned potentials quenched from the melt and DFT then relaxed. One cell's values scatter about the glass's. The melts were cooled under a load, which was chosen to bring six trial glasses near their measured densities. So fast a quench leaves more disorder than a real glass has, and the composition may really crystallise or unmix. VASP then calculated the cells in r²SCAN+rVV10 at one k-point, without spin. A cell counts as relaxed if no force is over 0.15 eV/Å. A learned potential proposes how the ions follow a strain or a field, and directions in which it slides are pinned. That can leave one cell's modulus a fifth too high. The moduli are Voigt's averages, an upper bound. Neighbours are counted within 0.4 Å of the sum of their covalent radii but not across four-membered rings, and their means are over the atoms. The mean bond length averages each kind of bond's median. The formation energy is from the elements' crystals and molecules, whose runs had their own cutoff and k-meshes, with no correction. The electrons' responses are plain r²SCAN's. The spectrum is of independent electrons on a finer mesh, with the empty bands raised by HSE06's shift. Tauc's line is fitted where α is 100,000 to 400,000 per cm. The index is at 1550 nm, from that spectrum alone. The index leaves out the defects' absorption, below the Tauc gap or under 0.25 eV in r²SCAN. A nearly gapless cell's index can be a fifth from the others'.", "check_against_measurements": {"summary": "Against measurements on chalcogenide films and glasses, this method's mean error, and its root-mean-square error in a change, were: density 3% low and 4% (32 cases, and 1 with no value); Young's modulus 14% low and 20% (32 cases); index 7% high and 11% (18 cases); dielectric constant κ 4% high and 24% (8 cases, and 2 with no value); Tauc gap 22% low and 29% (27 cases). Over amorphous materials of all sorts, they were 1% high and 2% for 50 bond lengths, and 1% high and 13% for 53 coordination numbers. Between like materials the Tauc gap did no better than predicting no change. There were too few cases to judge dielectric constant κ. No formation energy or thermal conductivity was compared.", "properties": {"density": {"bar": "met", "least_change_taken_as_resolved": "10%"}, "Young's modulus": {"bar": "missed, with an error in a change of 20%, against a bar of 13% and 44% for predicting no change", "least_change_taken_as_resolved": "22%"}, "refractive index": {"bar": "missed, with an error in a change of 11%, against a bar of 3.5% and 22% for predicting no change", "least_change_taken_as_resolved": "13%"}, "mean bond length": {"bar": "missed, with an error in a change of 2.7% among films, against a bar of 2% and 22% for predicting no change", "least_change_taken_as_resolved": "4%"}, "mean coordination number": {"bar": "missed, with an error in a change of 13% (15% among films), against a bar of 10% and 69% for predicting no change", "least_change_taken_as_resolved": "17%"}}, "failed": {"Tauc gap, between like materials": "an error in a change of 29%, against a bar of 9% and 24% for predicting no change"}}, "atoms_in_the_cell": {"As": 14, "Se": 68, "Si": 20}, "density_g_per_cm3": 3.596, "youngs_modulus_gpa": 11.653, "mean_coordination": 2.529, "mean_bond_length_angstrom": 2.339, "formation_energy_ev_per_atom": -0.255, "static_dielectric_constant": 7.436, "refractive_index": 2.289, "tauc_gap_ev": 1.956, "bulk_modulus_gpa": 9.396, "shear_modulus_gpa": 4.505, "electronic_dielectric_constant": 5.184, "hse06_gap_between_levels_at_gamma_ev": 2.275, "failures": [], "structure_from_the_learned_potential": {"cubic_cell_side_angstrom": 14.631, "positions_angstrom": {"As": [[0.605, 10.422, 11.514], [5.499, 2.413, 5.711], [5.436, 2.953, 11.984], [14.017, 12.368, 3.123], [1.373, 4.688, 0.552], [2.038, 14.209, 6.37], [12.127, 5.286, 7.906], [10.092, 12.279, 14.312], [6.106, 14.476, 12.512], [12.814, 10.507, 0.72], [1.207, 7.955, 14.248], [7.294, 3.309, 8.86], [6.181, 0.803, 2.39], [1.848, 7.171, 2.941]], "Se": [[7.501, 1.705, 11.816], [2.794, 10.516, 12.515], [11.399, 12.235, 5.626], [5.986, 12.907, 10.653], [4.933, 11.854, 6.558], [1.01, 5.835, 13.102], [6.471, 9.211, 5.232], [10.509, 4.417, 12.873], [5.056, 9.724, 9.654], [11.759, 11.999, 2.393], [5.15, 3.829, 9.756], [0.398, 11.295, 1.202], [14.014, 9.047, 13.094], [8.453, 5.462, 9.274], [11.541, 3.456, 9.381], [2.966, 14.124, 0.757], [9.554, 6.164, 5.025], [7.906, 13.515, 4.875], [12.157, 12.26, 9.366], [10.328, 9.558, 7.584], [4.168, 6.918, 11.527], [3.725, 10.07, 3.236], [11.038, 4.419, 4.457], [2.635, 3.342, 6.806], [13.571, 2.743, 12.444], [0.847, 5.316, 4.152], [9.104, 13.121, 12.24], [2.781, 8.681, 6.572], [12.761, 3.736, 1.34], [0.717, 1.731, 9.25], [7.653, 8.043, 12.001], [2.401, 2.934, 13.864], [6.028, 11.02, 13.516], [9.002, 3.651, 1.239], [1.298, 8.779, 9.878], [9.449, 9.572, 3.835], [13.541, 2.07, 6.282], [13.341, 6.259, 11.165], [14.489, 7.41, 1.543], [8.023, 14.612, 1.087], [11.889, 7.08, 9.48], [5.485, 2.438, 0.793], [2.441, 2.141, 2.98], [4.032, 6.79, 5.66], [8.599, 9.867, 10.864], [6.589, 8.222, 1.457], [7.338, 2.404, 3.922], [14.592, 13.229, 7.112], [12.233, 11.856, 13.395], [6.656, 4.2, 6.719], [9.494, 9.921, 14.491], [6.057, 0.561, 7.726], [3.248, 6.03, 1.305], [12.018, 14.625, 9.31], [9.637, 1.322, 6.734], [6.98, 11.604, 2.288], [14.148, 0.057, 2.455], [14.549, 5.353, 7.94], [2.467, 13.14, 4.231], [10.809, 1.018, 3.315], [12.615, 8.494, 4.732], [11.102, 0.891, 14.287], [6.885, 7.047, 8.513], [8.619, 12.702, 8.468], [2.943, 12.391, 7.669], [4.094, 0.949, 11.79], [10.754, 6.884, 1.625], [4.695, 4.362, 4.036]], "Si": [[4.302, 9.956, 5.468], [7.446, 11.613, 11.835], [5.959, 9.719, 3.068], [8.977, 0.851, 4.64], [13.839, 0.547, 7.991], [10.86, 4.66, 2.181], [1.754, 14.631, 2.661], [10.603, 11.819, 7.738], [0.455, 3.212, 7.526], [3.318, 8.963, 10.909], [11.015, 9.995, 5.443], [10.678, 7.69, 3.763], [7.354, 10.182, 0.545], [5.991, 7.807, 10.453], [12.25, 4.283, 11.387], [3.328, 1.746, 0.916], [11.911, 3.002, 13.966], [9.723, 1.463, 1.349], [2.825, 4.941, 5.187], [7.981, 14.352, 7.038]]}}, "structure_relaxed_by_dft": {"cubic_cell_side_angstrom": 14.772, "positions_angstrom": {"As": [[0.733, 10.555, 11.727], [5.516, 2.409, 5.726], [5.573, 3.03, 12.173], [14.163, 12.422, 3.148], [1.412, 4.804, 0.559], [2.037, 14.319, 6.31], [12.212, 5.256, 7.979], [10.232, 12.422, 14.48], [6.241, 14.628, 12.663], [12.98, 10.573, 0.637], [1.218, 8.076, 14.496], [7.366, 3.311, 8.911], [6.258, 0.841, 2.416], [1.799, 7.262, 3.045]], "Se": [[7.622, 1.752, 12.007], [2.92, 10.516, 12.723], [11.452, 12.289, 5.638], [6.124, 13.069, 10.799], [4.959, 11.974, 6.559], [1.048, 5.991, 13.267], [6.537, 9.303, 5.25], [10.559, 4.383, 12.999], [5.174, 9.844, 9.775], [11.933, 11.94, 2.431], [5.272, 3.861, 9.924], [0.413, 11.333, 1.212], [14.198, 9.15, 13.243], [8.549, 5.464, 9.277], [11.616, 3.464, 9.494], [2.952, 14.35, 0.695], [9.595, 6.138, 5.027], [7.985, 13.68, 4.948], [12.288, 12.37, 9.353], [10.318, 9.683, 7.645], [4.272, 6.975, 11.565], [3.783, 10.143, 3.26], [11.165, 4.454, 4.478], [2.645, 3.444, 6.948], [13.688, 2.817, 12.596], [0.855, 5.35, 4.235], [9.205, 13.255, 12.41], [2.909, 8.739, 6.661], [12.876, 3.789, 1.336], [0.687, 1.711, 9.277], [7.76, 8.145, 12.072], [2.512, 3.101, 14.006], [6.152, 11.126, 13.656], [9.113, 3.681, 1.267], [1.406, 8.972, 10.016], [9.512, 9.602, 3.861], [13.67, 2.106, 6.309], [13.363, 6.317, 11.258], [14.586, 7.445, 1.607], [8.092, 0.034, 1.087], [11.948, 7.079, 9.528], [5.51, 2.494, 0.863], [2.332, 2.182, 2.955], [4.089, 6.851, 5.626], [8.716, 9.99, 10.989], [6.657, 8.347, 1.449], [7.405, 2.42, 3.952], [14.714, 13.368, 7.088], [12.344, 11.967, 13.492], [6.52, 4.222, 6.828], [9.609, 10.063, 14.678], [6.101, 0.55, 7.823], [3.24, 6.196, 1.401], [12.138, 14.738, 9.311], [9.668, 1.407, 6.79], [7.047, 11.72, 2.317], [14.258, 14.747, 2.441], [14.635, 5.344, 8.05], [2.492, 13.281, 4.149], [10.876, 0.994, 3.358], [12.627, 8.48, 4.87], [11.234, 0.9, 14.482], [6.975, 7.081, 8.568], [8.767, 12.932, 8.559], [2.917, 12.482, 7.588], [4.211, 1.015, 12.065], [10.856, 6.917, 1.664], [4.687, 4.348, 4.093]], "Si": [[4.365, 10.038, 5.503], [7.563, 11.73, 11.974], [6.024, 9.824, 3.085], [9.049, 0.879, 4.701], [13.958, 0.539, 7.995], [10.971, 4.691, 2.202], [1.73, 0.017, 2.613], [10.679, 11.944, 7.769], [0.447, 3.224, 7.571], [3.447, 9.044, 11.031], [11.044, 10.043, 5.506], [10.726, 7.704, 3.817], [7.455, 10.308, 0.571], [6.106, 7.893, 10.506], [12.312, 4.308, 11.514], [3.327, 1.819, 0.926], [12.01, 3.023, 14.113], [9.816, 1.487, 1.387], [2.843, 4.995, 5.267], [8.031, 14.534, 7.109]]}}, "run_times": ["melt and quench on a learned NEP in LAMMPS, and an anneal on PET-MAD-S 1.6, 6 runs (98 to 102 atoms): 1,008 to 1,158 s each on 4 vCPUs (AMD EPYC).", "r²SCAN+rVV10 relaxation in VASP, 6 runs (98 to 102 atoms): 344 to 1,510 s each on 16 vCPUs (AMD EPYC, Intel Xeon).", "r²SCAN response to a field in VASP, 4 runs (98 to 102 atoms): 769 to 2,119 s each on 16 vCPUs (AMD EPYC, Intel Xeon).", "r²SCAN+rVV10 force constants in VASP, 4 runs (98 to 102 atoms): 693 to 988 s each on 16 vCPUs (AMD EPYC).", "r²SCAN+rVV10 elastic constants in VASP, 6 runs (98 to 102 atoms): 870 to 1,180 s each on 16 vCPUs (AMD EPYC, Intel Xeon).", "HSE06 levels in VASP, 4 runs (98 to 102 atoms): 182 to 283 s each on 16 vCPUs (AMD EPYC).", "r²SCAN optical spectrum in VASP, 4 runs (98 to 102 atoms): 376 to 1,246 s each on 16 vCPUs (AMD EPYC, Intel Xeon)."]}